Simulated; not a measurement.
{"formula": "Ti2CuIn", "space_group": "I4/mmm", "property": "plasma frequency and Fermi velocity", "method": {"name": "r²SCAN", "program": "The DFT code and BoltzTraP2 26.3.1", "known_error": "In our tests on 28 metals, its plasma frequencies missed the measured ones by 13% in the median and were mostly too high, most of all in the magnets Fe and FeSn, at 1.7 and 2.6 times the measured."}, "notes": ["BoltzTraP2 interpolated the bands from 216 irreducible k-points. The sums over the Fermi surface are at 300 K, without spin–orbit coupling. The plasma frequency is Drude's, unscreened. All electrons are taken to have one mean free path λ, which isn't calculated. Correlations that make electrons heavier are left out.", "These are the figures of the magnetic order that is given, and can change much with that order.", "The remaining notes are on the crystal's structure and ground state.", "r²SCAN can give a metal moments that are too large, or that the real one lacks, and can choose the wrong order."], "values": {"plasma_frequency_eV": 2.12, "rms_fermi_velocity_1e5_m_per_s": 2.78, "resistivity_times_mean_free_path_1e-16_ohm_m2": 32.9, "lowest_plasma_frequency_eV": 1.46, "highest_plasma_frequency_eV": 2.38, "resistivity_times_mean_free_path_along_best_axis_1e-16_ohm_m2": 27.5, "resistivity_times_mean_free_path_along_worst_axis_1e-16_ohm_m2": 54.0}, "structure": {"cell": {"a": 4.311, "c": 14.319}, "sites": [["Ti", "4c", 0, 0.5, 0], ["Ti", "4e", 0, 0, 0.1329], ["Cu", "4d", 0, 0.5, 0.25], ["In", "4e", 0, 0, 0.3602]], "relaxed_in": "r²SCAN", "starting_structure": "a calculated one from the Alexandria database"}, "ground_state": {"method": "r²SCAN", "program": "dft", "energy_above_hull_meV_per_atom": 37, "magnetic_order": "antiferromagnetic"}, "notes_on_the_results": {"notes": ["The plasma frequency is 2.38 eV in the ab plane and 1.46 along c, with a root mean square of 2.12. On their own k-mesh, these sums have 0.37 states per eV and atom at the Fermi level.", "The resistivity times λ is 27.5 × 10⁻¹⁶ Ω m² in the ab plane and 54.0 along c, with a harmonic mean of 32.9."]}, "run_times": {"this_property": ["r²SCAN single point with band energies, 5 runs (16 atoms, 392 k-points, spin-polarised): from 28 s (bands at 44 k-points) to 93 s (bands at 320 k-points) on 16 vCPUs (AMD EPYC), summing to 5.2 min.", "BoltzTraP2, band interpolation and Boltzmann transport, 3 runs (16 atoms, 18 bands): from 5 s (44 irreducible k-points) to 7 s (90 irreducible k-points) on 4 vCPUs (Intel Xeon), summing to 17 s.", "Together these used 84 vCPU-minutes."]}}